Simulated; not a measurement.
{"material": "amorphous Al₆₆Ge₂₅Ti₉ oxide", "family": "silicate glasses and oxynitrides", "design": {"base": "Al", "second": "Ti", "second_percent": 9, "third": "Ge", "third_percent": 25, "fourth": null, "fourth_percent": 0, "nitrogen": 0}, "nominal_atomic_percent": {"Al": 24.72, "Ge": 9.36, "O": 62.55, "Ti": 3.37}, "method": "One cell of this glass, which learned potentials quenched from the melt and DFT then relaxed. One cell's values scatter about the glass's. Springs kept the hot anions from pairing. So fast a quench leaves more disorder than a real glass has, and the composition may really crystallise or unmix. VASP then calculated the cells in r²SCAN+rVV10 at one k-point, without spin. A cell counts as relaxed if no force is over 0.15 eV/Å. A learned potential proposes how the ions follow a strain or a field, and directions in which it slides are pinned. That can leave one cell's modulus a fifth too high. The moduli are Voigt's averages, an upper bound. Neighbours are counted within 1.32 times the cation's usual distance to its three nearest anions, and their means are over the cations. The mean bond length averages each kind of bond's median. The formation energy is from the elements' crystals and molecules, whose runs had their own cutoff and k-meshes, with no correction. The electrons' responses are plain r²SCAN's. The spectrum is of independent electrons on a finer mesh, with the empty bands raised by HSE06's shift. Tauc's line is fitted where α is 30,000 to 200,000 per cm, and no gap is given where it ends well below the cells' lowest transitions. The index is at 633 nm, from ε∞ in a finite field, with that spectrum's dispersion.", "check_against_measurements": {"summary": "Against measurements on dense films and bulk glasses of oxides and oxynitrides, this method's mean error, and its root-mean-square error in a change, were: density 1% low and 5% (45 cases); Young's modulus 18% low and 21% (29 cases); index 1% high and 3% (34 cases); dielectric constant κ 3% low and 37% (76 cases); Tauc gap 13% low and 23% (31 cases, and 1 with no value). Over amorphous materials of all sorts, they were 1% high and 2% for 50 bond lengths, and 1% high and 13% for 53 coordination numbers. No formation energy or thermal conductivity was compared.", "properties": {"density": {"bar": "met", "least_change_taken_as_resolved": "12%"}, "Young's modulus": {"bar": "missed, with an error in a change of 21% (23% among films), against a bar of 11% and 64% for predicting no change", "least_change_taken_as_resolved": "26%"}, "refractive index": {"bar": "missed, with an error in a change of 4.1% among films, against a bar of 3.5% and 19% for predicting no change", "least_change_taken_as_resolved": "7%"}, "dielectric constant κ": {"bar": "missed, with an error in a change of 37% (45% among films), against a bar of 15% and 90% for predicting no change", "least_change_taken_as_resolved": "57%"}, "Tauc gap": {"bar": "missed, with an error in a change of 23%, against a bar of 9% and 39% for predicting no change", "least_change_taken_as_resolved": "26%"}, "mean bond length": {"bar": "missed, with an error in a change of 2.7% among films, against a bar of 2% and 22% for predicting no change", "least_change_taken_as_resolved": "4%"}, "mean coordination number": {"bar": "missed, with an error in a change of 13% (15% among films), against a bar of 10% and 69% for predicting no change", "least_change_taken_as_resolved": "17%"}}}, "atoms_in_the_cell": {"Al": 24, "Ge": 9, "O": 60, "Ti": 3}, "density_g_per_cm3": 3.622, "youngs_modulus_gpa": 129.893, "mean_coordination": 4.778, "mean_bond_length_angstrom": 1.832, "formation_energy_ev_per_atom": -2.802, "static_dielectric_constant": 9.728, "refractive_index": 1.752, "tauc_gap_ev": 4.841, "bulk_modulus_gpa": 101.492, "shear_modulus_gpa": 50.476, "electronic_dielectric_constant": 3.002, "hse06_gap_between_levels_at_gamma_ev": 3.698, "failures": [], "structure_from_the_learned_potential": {"cubic_cell_side_angstrom": 10.329, "positions_angstrom": {"Al": [[1.221, 9.151, 7.241], [2.162, 1.327, 0.398], [8.554, 3.861, 9.911], [1.13, 4.086, 5.95], [9.891, 8.624, 4.432], [7.946, 0.813, 0.193], [7.209, 6.512, 8.898], [4.178, 9.389, 7.377], [0.492, 6.572, 2.332], [7.782, 6.636, 3.216], [3.115, 5.739, 0.314], [3.579, 2.591, 4.49], [5.476, 3.974, 9.346], [10.167, 6.645, 9.438], [0.897, 4.236, 0.203], [7.856, 0.706, 5.126], [2.53, 4.685, 3.172], [4.618, 7.323, 2.752], [7.712, 8.441, 0.39], [4.536, 2.859, 1.311], [8.252, 3.543, 5.089], [7.449, 2.278, 2.312], [7.148, 9.515, 3.083], [4.552, 0.955, 9.595]], "Ge": [[2.324, 6.543, 7.977], [4.689, 9.973, 4.124], [6.263, 7.898, 6.074], [4.585, 7.956, 9.977], [2.562, 1.708, 7.305], [0.281, 9.092, 1.17], [5.708, 4.774, 3.351], [5.64, 4.742, 6.294], [6.81, 10.126, 8.085]], "O": [[5.624, 2.358, 10.008], [0.367, 8.43, 2.843], [5.305, 9.038, 2.707], [3.932, 9.443, 9.404], [7.826, 8.188, 2.104], [9.757, 5.863, 7.835], [6.748, 9.788, 9.916], [6.133, 6.295, 2.45], [1.033, 7.747, 8.408], [5.197, 6.385, 5.815], [7.089, 4.786, 9.417], [7.365, 4.333, 6.482], [1.767, 5.362, 9.374], [8.56, 7.408, 9.567], [9.776, 4.362, 5.514], [3.779, 7.27, 1.12], [7.245, 0.593, 1.855], [9.627, 3.058, 8.8], [5.226, 0.609, 7.924], [6.327, 0.416, 4.244], [3.535, 0.876, 4.021], [8.555, 1.953, 6.185], [2.625, 10.276, 7.076], [6.037, 3.374, 2.229], [4.253, 4.388, 0.293], [5.125, 3.786, 4.825], [1.064, 2.578, 6.954], [4.043, 5.646, 3.317], [2.913, 1.679, 9.037], [8.112, 2.294, 3.889], [4.869, 4.385, 7.789], [2.073, 3.654, 4.561], [3.39, 8.12, 3.922], [9.718, 5.086, 0.065], [6.198, 7.316, 10.171], [8.771, 9.909, 4.118], [7.374, 4.965, 4.093], [1.001, 8.631, 5.512], [1.521, 6.181, 3.836], [6.931, 7.913, 4.424], [1.994, 5.613, 6.498], [9.252, 7.138, 5.127], [0.094, 0.072, 7.705], [3.77, 6.619, 9.091], [3.702, 2.382, 6.265], [5.718, 8.449, 7.819], [9.268, 5.98, 2.609], [7.496, 9.739, 6.508], [4.886, 9.181, 5.707], [8.014, 1.052, 8.697], [1.171, 2.659, 0.687], [9.142, 9.734, 0.447], [7.368, 6.81, 7.152], [3.528, 3.233, 2.725], [1.557, 10.101, 0.75], [3.014, 7.884, 6.923], [1.793, 5.216, 1.552], [3.85, 1.252, 0.93], [8.261, 2.559, 0.742], [0.548, 7.405, 0.646]], "Ti": [[8.862, 5.879, 6.352], [9.57, 1.669, 7.679], [2.331, 7.324, 5.069]]}}, "structure_relaxed_by_dft": {"cubic_cell_side_angstrom": 10.33, "positions_angstrom": {"Al": [[1.229, 9.144, 7.238], [2.164, 1.332, 0.397], [8.571, 3.845, 9.926], [1.11, 4.088, 5.939], [9.908, 8.641, 4.449], [7.952, 0.801, 0.193], [7.249, 6.481, 8.899], [4.174, 9.398, 7.364], [0.508, 6.593, 2.351], [7.742, 6.636, 3.174], [3.127, 5.756, 0.309], [3.569, 2.592, 4.484], [5.482, 3.977, 9.347], [10.185, 6.625, 9.459], [0.909, 4.247, 0.236], [7.84, 0.71, 5.12], [2.532, 4.7, 3.181], [4.613, 7.326, 2.719], [7.715, 8.434, 0.372], [4.532, 2.864, 1.307], [8.23, 3.551, 5.09], [7.441, 2.261, 2.312], [7.154, 9.501, 3.084], [4.545, 0.959, 9.584]], "Ge": [[2.323, 6.529, 7.969], [4.667, 9.955, 4.111], [6.282, 7.905, 6.07], [4.614, 7.96, 9.927], [2.548, 1.713, 7.299], [0.284, 9.098, 1.17], [5.695, 4.765, 3.345], [5.622, 4.748, 6.293], [6.8, 10.121, 8.085]], "O": [[5.616, 2.359, 9.995], [0.373, 8.453, 2.85], [5.327, 9.021, 2.705], [3.925, 9.455, 9.388], [7.82, 8.183, 2.083], [9.714, 5.796, 7.901], [6.746, 9.781, 9.921], [6.119, 6.279, 2.414], [1.011, 7.728, 8.388], [5.191, 6.398, 5.805], [7.107, 4.765, 9.422], [7.345, 4.322, 6.485], [1.753, 5.379, 9.393], [8.584, 7.402, 9.573], [9.759, 4.367, 5.508], [3.796, 7.284, 1.088], [7.253, 0.576, 1.855], [9.654, 3.032, 8.83], [5.222, 0.62, 7.912], [6.315, 0.401, 4.243], [3.516, 0.872, 4.024], [8.531, 1.948, 6.199], [2.623, 10.28, 7.071], [6.033, 3.356, 2.223], [4.263, 4.398, 0.292], [5.107, 3.784, 4.825], [1.042, 2.578, 6.938], [4.037, 5.668, 3.323], [2.9, 1.681, 9.036], [8.078, 2.29, 3.902], [4.858, 4.405, 7.801], [2.064, 3.661, 4.554], [3.397, 8.156, 3.895], [9.717, 5.074, 0.114], [6.221, 7.301, 10.146], [8.769, 9.911, 4.123], [7.363, 4.968, 4.083], [1.05, 8.681, 5.486], [1.539, 6.21, 3.845], [6.982, 7.891, 4.416], [1.975, 5.6, 6.494], [9.336, 7.197, 5.281], [0.104, 0.073, 7.697], [3.771, 6.614, 9.076], [3.696, 2.395, 6.264], [5.697, 8.452, 7.828], [9.285, 6.027, 2.686], [7.475, 9.712, 6.498], [4.889, 9.164, 5.701], [8.016, 1.04, 8.694], [1.203, 2.676, 0.722], [9.144, 9.733, 0.435], [7.36, 6.806, 7.161], [3.539, 3.252, 2.728], [1.559, 10.1, 0.717], [3.004, 7.888, 6.923], [1.809, 5.243, 1.563], [3.851, 1.256, 0.925], [8.263, 2.54, 0.746], [0.557, 7.403, 0.656]], "Ti": [[8.873, 5.879, 6.381], [9.571, 1.665, 7.681], [2.356, 7.354, 5.065]]}}, "run_times": ["melt and quench on the learned potential PET-MAD-S 1.6 (with VASP's single points, to correct its pressure), 6 runs (96 to 99 atoms): 6,180 to 8,028 s each on 4 vCPUs (AMD EPYC).", "r²SCAN+rVV10 relaxation in VASP, 6 runs (96 to 99 atoms): 370 to 1,055 s each on 16 vCPUs (AMD EPYC, Intel Xeon).", "r²SCAN response to a field in VASP, 4 runs (96 to 99 atoms): 960 to 1,598 s each on 16 vCPUs (AMD EPYC, Intel Xeon).", "r²SCAN+rVV10 force constants in VASP, 4 runs (96 to 99 atoms): 955 to 1,182 s each on 16 vCPUs (AMD EPYC, Intel Xeon).", "r²SCAN+rVV10 elastic constants in VASP, 6 runs (96 to 99 atoms): 1,337 to 1,658 s each on 16 vCPUs (AMD EPYC, Intel Xeon).", "HSE06 levels in VASP, 4 runs (96 to 99 atoms): 138 to 175 s each on 16 vCPUs (AMD EPYC, Intel Xeon).", "r²SCAN optical spectrum in VASP, 4 runs (96 to 99 atoms): 481 to 824 s each on 16 vCPUs (AMD EPYC, Intel Xeon)."]}